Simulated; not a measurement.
{"formula": "Rb2Pa(IO3)6", "space_group": "R-3", "property": "magnetic ground state among collinear orders", "method": {"name": "r²SCAN", "program": "dft", "known_error": "On compounds of Ce, Yb and the actinides in our tests, it told rightly whether a magnet has a net moment or is an antiferromagnet in 29 of 41, and gave moments to 30 of 43 that have no magnetic order. Its competing phases and elements may have used any of our builds. Put on one zero, their energies agreed within 0.13 meV per atom in nine of ten, but about one magnetic run in fifty ended in another state."}, "notes": ["The moments are spins alone, and a site's is that within a sphere whose radius is about 0.4 of its atom's shortest bond.", "The values with spin–orbit coupling rest on a further run, with no atom moved and the spins started along c. All the others leave it out.", "Few compounds of Pa have been made, so a missing competing phase is likelier than usual.", "A partly filled 5f shell has several states in r²SCAN, and a calculation can end in one that is up to 0.1 eV per atom above the lowest, with another gap and another ranking of the magnetic orders.", "The moments on protactinium are the spins alone, without the orbital moment, which opposes the spin and is usually as large or larger. The real moments on protactinium, and their order, may be quite different, or they may vanish.", "r²SCAN puts the filled 5f levels of protactinium too high and the empty ones too low, so the real gap may be much wider than r²SCAN's, as it was by 1.5 to 2 eV in our tests of three dioxides.", "The ground state's two gaps alone don't show whether spin–orbit coupling has inverted the bands.", "With spin–orbit coupling a gap in r²SCAN is usually too narrow, unless the bands are inverted, so it needn't be nearer the real one than the gap without."], "caution": "Some of these results are doubtful; see the notes after them.", "structure": {"cell": {"a": 11.819, "c": 11.818}, "sites": [["Rb", "6c", 0, 0, 0.336], ["Pa", "3a", 0, 0, 0], ["I", "18f", 0.0075, 0.3881, 0.7874], ["O", "18f", 0.0385, 0.1642, 0.1199], ["O", "18f", 0.0414, 0.5827, 0.3493], ["O", "18f", 0.0738, 0.554, 0.12]], "relaxed_in": "r²SCAN", "starting_structure": "a guess, made by putting other elements into another crystal's structure, and relaxing or resizing it with learned potentials"}, "values": {"magnetic_order": "ferromagnetic", "kind_of_order_is_decided_in_this_method": false, "net_moment_μB_per_formula_unit": 1.0, "magnetisation_T": 0.024, "site_moments_μB": {"Pa": 0.8}, "with_spin_orbit": {"sizes_of_spin_moments_μB": {"Pa": 0.73}, "net_spin_moment_μB_per_formula_unit": 0.92}, "without_it_on_the_same_k_points": {"sizes_of_spin_moments_μB": {"Pa": 0.8}, "net_spin_moment_μB_per_formula_unit": 1.0}}, "ground_state": {"method": "r²SCAN", "program": "dft", "energy_above_hull_meV_per_atom": 29}, "notes_on_the_results": {"notes": ["The magnetic order is undecided, since the lowest states are too close to rank with confidence. One of them has opposed spins and no net moment, and the values are for another. The spins lie 7.9 Å or more apart and hardly couple, so they would be paramagnetic at all but the lowest temperatures.", "This is the lowest state found from five collinear starts. With the full k-points, and relaxed only where that promised a gain, the best other state, in which the share of Pa–Pa pairs that are opposed is all at 7.88 Å, lies within 0.1 meV per Pa of it."]}}